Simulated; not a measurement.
{"formula": "C13H9BF2N2O", "space_group": "Cc", "property": "orbital make-up of the electronic states", "method": {"name": "r²SCAN+rVV10, with Löwdin's projections of the states", "program": "our DFT code", "known_error": "In our tests on 61 crystals, our DFT code and VASP agreed within 0.05 eV on a centre and 1 point on a share nine times in ten, but another choice of orbitals often changes a share by 10 to 60% of itself, and typically moves a centre by 0.1 eV, or by 0.3 for an early metal's d and 0.7 for a metal's p."}, "notes": ["Our DFT code projects the states on free atoms' orbitals, made orthogonal by Löwdin's method, and our own script averages over energy, so counts and shares are approximate.", "A shell's centre is the mean energy of the middle 80% of its filled states, over all its element's atoms, and its marks are the means around their 10% and 90% points. Its count includes its share of the bonds, so a formally empty shell has one too.", "What a shell has below the lowest energy that is counted, as in the 2s bands of N, O and F, is left out, so its count can be short.", "Energies are from the valence-band top, and states are counted down to −12 eV. A shell may have gaps between its marks, so its centre is a mean and needn't be a level. Weight in a distant band can pull a mark far out, and the centre too.", "The shares of the highest filled and the lowest empty state are means over any states that are degenerate with them. Those within 0.3 eV can differ, since a flatter band nearby can outweigh that state.", "The rest of the states lies in shells that aren't named, such as most elements' outer s, or in no orbital, as between the atoms."], "caution": "The crystal's structure or ground state is in some doubt; see the notes after the results.", "values": {"filled_shells": {"C 2p": {"electrons_per_atom": 2.7, "centre_eV": -4.83, "lower_mark_eV": -9.4, "upper_mark_eV": -0.6}, "H 1s": {"electrons_per_atom": 0.7, "centre_eV": -6.49, "lower_mark_eV": -9.7, "upper_mark_eV": -4.3}, "B 2p": {"electrons_per_atom": 1.1, "centre_eV": -6.87, "lower_mark_eV": -9.6, "upper_mark_eV": -4.6}, "O 2p": {"electrons_per_atom": 4.0, "centre_eV": -5.59, "lower_mark_eV": -9.2, "upper_mark_eV": -2.6}, "N 2p": {"electrons_per_atom": 3.5, "centre_eV": -5.42, "lower_mark_eV": -9.9, "upper_mark_eV": -1.1}, "F 2p": {"electrons_per_atom": 5.5, "centre_eV": -4.74, "lower_mark_eV": -7.4, "upper_mark_eV": -3.2}}, "shares_within_0.3_eV_of_the_valence_band_top_percent": {"C 2p": 98, "N 2p": 1, "the rest": 1}, "shares_within_0.3_eV_of_the_conduction_band_bottom_percent": {"C 2p": 88, "N 2p": 7, "O 2p": 2, "F 2p": 1, "the rest": 2}, "shares_of_the_highest_filled_state_percent": {"C 2p": 99, "the rest": 1}, "shares_of_the_lowest_empty_state_percent": {"C 2p": 87, "N 2p": 8, "O 2p": 2, "F 2p": 1, "the rest": 2}}, "structure": {"cell": {"a": 16.479, "b": 9.824, "c": 7.192, "beta": 111.57}, "sites": [["C", "4a", 0, 0.0225, 0], ["C", "4a", 0.0378, 0.1027, 0.5855], ["C", "4a", 0.1215, 0.075, 0.7192], ["C", "4a", 0.1331, 0.0658, 0.2162], ["C", "4a", 0.2275, 0.3402, 0.6138], ["C", "4a", 0.2602, 0.4614, 0.6955], ["C", "4a", 0.3253, 0.2501, 0.1425], ["C", "4a", 0.3426, 0.1119, 0.138], ["C", "4a", 0.3536, 0.4492, 0.7667], ["C", "4a", 0.3695, 0.3183, 0.7217], ["C", "4a", 0.3974, 0.3089, 0.2959], ["C", "4a", 0.4174, 0.4455, 0.3563], ["C", "4a", 0.4245, 0.0884, 0.2868], ["H", "4a", 0.0063, 0.2008, 0.5565], ["H", "4a", 0.1676, 0.1471, 0.8132], ["H", "4a", 0.1624, 0.3018, 0.5404], ["H", "4a", 0.1891, 0.1271, 0.3004], ["H", "4a", 0.2223, 0.4523, 0.2078], ["H", "4a", 0.2687, 0.3041, 0.0449], ["H", "4a", 0.3022, 0.0356, 0.0391], ["H", "4a", 0.4283, 0.2637, 0.7369], ["H", "4a", 0.462, -0.0045, 0.3269], ["B", "4a", 0.047, 0.2777, 0.0486], ["O", "4a", 0.2941, 0.2518, 0.6281], ["N", "4a", 0.0609, 0.1239, 0.0856], ["N", "4a", 0.4571, 0.2057, 0.3809], ["F", "4a", 0.0479, 0.3421, 0.224], ["F", "4a", 0.1119, 0.3337, -0.0079]], "relaxed_in": "r²SCAN+rVV10", "starting_structure": "a measured one from the Crystallography Open Database"}, "ground_state": {"method": "r²SCAN+rVV10", "program": "our DFT code", "energy_above_hull_meV_per_atom": 270, "magnetic_order": "none"}, "notes_on_the_results": {"notes": ["The remaining notes are on the crystal's structure and ground state.", "Its volume ends 5% smaller than in the measured structure from which it began. The calculation leaves out thermal and zero-point expansion.", "In our tests on crystals of molecules, so narrow a gap in r²SCAN+rVV10 was typically 25 to 40% narrower than HSE06's, which may itself be too narrow."]}, "run_times": {"this_property": ["Our DFT code, r²SCAN+rVV10 single point with density of states (56 atoms, 36 k-points, 441-point k-mesh for the density of states): 2.8 min on 16 vCPUs (AMD EPYC)."]}}